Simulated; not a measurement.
{"formula": "CuGaSe2", "space_group": "I-42d", "property": "vacancy", "of": {"defect": "Ga vacancy", "ends_as": "Cu on Ga's site beside a vacancy of Cu", "charge": 0}, "method": {"name": "r²SCAN supercell, relaxed in a fixed cell", "program": "dft", "known_error": "In 25 pure metals the vacancy's energy was 0.3 eV from the measured one on average and up to 1.1 eV off, and five vacancies other than O's in compounds with a gap were 0.2 to 1.1 eV too low; no alloy or metallic compound was checked, and of magnetic compounds only two oxides, whose O vacancies were 0.3 and 0.9 eV too high."}, "notes": ["It is in a supercell of 64 atoms that repeats every 11.2 Å.", "In the compound the chemical potential of Ga is at most its element's, and wherever it is lower, the vacancy costs less by as much.", "This functional tends to spread holes that may really be localised, with a distortion and a deep level, and no starting structure was made to localise a single one.", "Only the neutral defect was calculated, though in a crystal with a gap a charged one may cost less.", "The remaining notes are on the crystal's structure and ground state.", "r²SCAN puts Cu's and Ag's filled d levels too high, so such a compound's gap is typically 0.6 to 1.1 eV too narrow, and can close."], "values": {"formation_energy_with_its_atom_put_in_its_element_eV": 1.66, "the_same_with_no_atom_moved_eV": 2.88, "element_as": "α-Ga (space group Cmce)", "change_of_net_moment_muB": null}, "structure": {"cell": {"a": 5.608, "c": 11.099}, "sites": [["Cu", "4a", 0, 0, 0], ["Ga", "4b", 0, 0, 0.5], ["Se", "8d", 0.2464, 0.25, 0.125]], "relaxed_in": "r²SCAN", "starting_structure": "a measured one from the Crystallography Open Database"}, "ground_state": {"method": "r²SCAN", "program": "dft", "energy_above_hull_meV_per_atom": 0, "magnetic_order": "none"}, "notes_on_the_results": {"notes": ["Relaxing moves the nearest atoms: 4 Se by 0.04 Å inwards on average. One Cu atom moves into the empty site and leaves its own, so the defect is an antisite beside a vacancy of Cu. The distances that shorten by 0.4 Å or more, to under 3.6 Å, are 1 Cu–Se from 6.09 to 2.40 Å and 2 Cu–Se from 4.64 to 2.41 Å.", "It has no moment in this cell, where both spins share an odd number of electrons equally, though a lone vacancy would have at least one unpaired. A state with another net moment lies within 0.01 eV of this one, so its moment is unsure. The crystal's gap in r²SCAN is 0.57 eV, and the vacancy leaves 3.0 holes in the valence band or near it. Electrons or holes crowd the band of so small a cell, and an estimate of that, 0.39 eV, has been taken off the energy. Even so, the vacancy's energy can lie 0.5 eV from a lone one's.", "A learned potential (PET-OMat) gave DFT its first guess, and found no other low minimum by pushing the atoms around this vacancy. Two further starting structures for DFT had a new bond between two of the vacancy's anions. Those gave no clearly lower form. The potential also relaxed nearby atoms of other elements into the empty site. Only its lowest result was a further starting structure for DFT, with one Cu moved in from 3.9 Å away. That led to the lowest form. No run began with a new bond between the anions around the site that the Cu left, which might lower the form with the moved Cu. A form with the site still empty could persist behind a barrier, which wasn't calculated. Such a search can miss a still lower form. Also relaxed: the same site from its first guess, 0.62 eV higher (its largest move is Se's 0.14 Å)."]}, "run_times": {"this_property": ["The learned potential PET-OMat, relaxations of a supercell with a vacancy (63 atoms, 1 defect position): 50 s on 16 vCPUs (AMD EPYC).", "r²SCAN relaxation in a fixed cell, 5 runs (9 k-points): from 51 s (63 atoms, 5 steps) to 2.0 min (63 atoms, 8 steps) on 16 vCPUs, summing to 7.4 min.", "r²SCAN single point, 10 runs (63 atoms): from 28 s (9 k-points) to 4.2 min (9 k-points, spin-polarised) on 16 vCPUs, summing to 22 min.", "r²SCAN single point, 4 runs: from 7 s (8 atoms, 72 k-points) to 10 min (63 atoms, 32 k-points) on 4 vCPUs, summing to 23 min.", "Together these used 9.6 vCPU-hours.", "Its runs, timed or not, include those on the perfect crystal, but not any shared ones behind its element's energy.", "Besides those, the learned potential PET-OMat, relaxations with an atom of another element moved into the empty site: 5 min on 16 vCPUs (AMD EPYC), for 64 vacancies at once."]}}